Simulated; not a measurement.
{"title": "Br• breaking the Si–Si dimer bond of (*Si)₂(*SiCl)SiCl, on Si(100)-(2×1), with one Cl on each dimer atom", "sort": "a radical's attack on a dimer bond", "process": "chemical etching, by neutral molecules or atoms in a vacuum, with no ions, light or solvent", "equation": "(*Si)₂(*SiCl)SiCl + Br(g) → Si49–Br81–Si52, with the radical bridging the two atoms whose bond has parted", "notation": "A star marks an atom that is bound to the rest of the solid, a dot a dangling bond, and (g) one molecule or atom in the gas.", "surface": "Si(100)-(2×1), with one Cl on each dimer atom.", "molecules": ["Br, bromine atom"], "series": [{"series": "A radical breaks one of a surface atom's bonds (the surface: Si(100)-(2×1), with one Cl on each dimer atom; the site: 1; the bond: to *SiCl (a dimer bond); the atom's end groups: Cl; the atom's bonds to the solid: 3; the atom that the radical attacks: the reacting one)", "what_changes": "the etchant", "here": "Br"}, {"series": "A radical breaks one of a surface atom's bonds (the etchant: Br; the atom's end groups: Cl; the atom's bonds to the solid: 3; the atom that the radical attacks: the reacting one; the kind of bond: one to the solid)", "what_changes": "the surface and its site", "here": "Si(100)-(2×1), with one Cl on each dimer atom; site 1; (*Si)₂(*SiCl)SiCl; bond to *SiCl (a dimer bond)"}, {"series": "A radical breaks one of a surface atom's bonds (the etchant: Br; the surface: Si(100)-(2×1), with one Cl on each dimer atom; the site: 1; the atom's end groups at first: Cl; the atom that the radical attacks: the reacting one; the kind of bond: one to the solid; the earlier steps' gas: Cl₂)", "what_changes": "the number of earlier steps on that atom", "here": "0, (*Si)₂(*SiCl)SiCl, bond to *SiCl (a dimer bond)"}], "method": {"slab": "The slab was cut from the bulk crystal, with 7 atomic layers and an H-capped back. The lowest 2 layers and their H are held. For this record DFT relaxed all but the 32 held atoms of the slab's 80 (Si₅₆H₁₆Cl₈), in a periodic cell of 10.87 by 10.87 Å at 90° (1.18 nm²) that is 27.5 Å high.", "dft": "Plane-wave PAW DFT, with a cutoff of 510 eV (around which the plane waves fade out), a 2×2 mesh of k-points shifted from Γ by 0.5 and 0.5 of a step, Gaussian smearing of 0.01 eV and a dipole correction. Each gas is one molecule in a box, at the same cutoff. Structures were converged on r²SCAN+rVV10's own forces, to 0.03 eV/Å unless a doubt says otherwise, by our optimiser, in which a learned potential only chooses the next point. Each energy is then a single point with a search for lower electronic states, magnetic ones included. The values in HSE06-D3(BJ), rev-vdW-DF2 and RPBE are such single points on r²SCAN+rVV10's structures, and not those methods' own minima or saddles. RPBE has no dispersion term, so can put a state that dispersion binds, as it does a large adsorbed molecule, far too high.", "search": "Paths were searched with the potential PET-MAD (PET-MAD-S 1.6, learned from r²SCAN without spin), with D3(BJ) added. From 1 choice of reacting atoms it relaxed 96 poses with the bonds half made, tried to climb from 4 of them to saddles, and drove the bonds from 10 other starts, and found 11 paths, repeats included. 2 of the lowest paths were then tried in DFT. The record gives one that runs downhill from the gas if there is one, and otherwise the lowest, preferring those without side reactions. Each saddle has a negative curvature in DFT, and was followed down on both sides. A lower path, or another reaction altogether, may exist. Any barrier between the gas and the path's start wasn't searched for in DFT. Beside those counts, a second search from 22 new starts, with another learned potential, offered DFT one further path. The path that is given came from it. Paths that begin after some other reaction were refused. The lowest product was also sought by a second search, from new starts. Products with no other broken bond were also sought from every side of the bond. DFT also relaxed an adsorbed form that an earlier search had met on this surface, for this step or another. That didn't give this record's adsorbed state. In a further try DFT led the etchant to the bond along 5 open lines, which PET-MAD had helped to choose. On a line, one of the etchant's atoms was held near points 0.2 Å apart while the rest relaxed roughly, and was then let go. Saddles were sought freely from the humps of any line that ended as asked. Of 5 starts, 3 gave the step's new bonds with no other change, and 2 took the etchant to another atom or bond. On 3 lines of the former, the saddle that was found led elsewhere. That gave no sound path that is over 0.1 eV lower.", "clusters": "A value “on a cluster” is the slab's in HSE06-D3(BJ), plus the named method's less HSE06-D3(BJ)'s on H16BrCl2Si12, which is cut from each structure around the reacting atoms, with H on its 16 cut bonds. A gas is its own cluster. Those runs are the DFT code's, all-electron and scalar-relativistic, with the functionals in x2c-TZVPPall with added diffuse functions, and with no counterpoise correction. Whatever the cluster leaves out, such as most of a molecule's binding by dispersion, stays the hybrid's.", "zero_point_terms": "They are harmonic, from the vibrations of 10 atoms at and around the reacting bonds, with all the others held.", "warnings": "The optimiser's points go through the program's interface for dynamics, which can warn of a trajectory's energy whenever the search jumps to an unrelated structure. A real change of electronic state at a given structure shows against its single point, and is then listed as a doubt."}, "known_errors": ["For five abstractions of H from silanes and germane by H or Br atoms in the gas, whose measured activation energies are 0.03 to 0.22 eV, r²SCAN+rVV10 and HSE06-D3(BJ) gave no barrier, and CCSD(T) on r²SCAN+rVV10's paths was 67% too low, so all missed our mark. The highest step of one atom's removal didn't predict the measured activation energies of eight whole etches of Si and SiO₂, and missed our mark. Three of those, all by halogens or their atoms, had a stage for which no path to a stable product was found, and the other five were off by 0.8 eV on average (about 80%).", "In a random 44 steps with a whole barrier, a harder search from another seed moved that by a mean 0.04 eV (3%), and lowered no highest saddle by over 0.05 eV, but in two it found only a barrier 0.3 or 0.5 eV (5 or 48%) higher. Of eight with a partial or stray path, it lowered one by 1.05 eV (75% of those barriers' mean). Of 11 with no barrier, it gave a saddle in one. ", "Energies are electronic ones, extrapolated to no smearing, with no zero-point, thermal or entropy terms and no spin–orbit coupling. They hold for this slab and coverage, and the slab's size wasn't varied for this case.", "A radical's barrier depends on the side from which it comes, and even a harder search can miss the best side. "], "doubts": ["Semilocal DFT spreads an unpaired electron too widely, which usually lowers a radical's barriers, and can remove them.", "Spin–orbit coupling is left out. It lowers a free halogen atom more than a bound one, so energies from the gas are too low, slightly for Cl and most for I.", "Some of these results are doubtful; see the notes after them."], "reacting_bonds": {"mechanism_searched": "The radical binds to the reacting Si atom, and the bond parts. An attack on the bond's other atom is another step.", "site_and_mechanism": "directly", "bonds_to_form": ["Si49–Br81"], "bonds_to_break": ["Si49–Si52"]}, "outcome": "One saddle was found on the path.", "values": [{"quantity": "barrier, for a part of the step", "definition": "The energy of the saddle less that of the path's start.", "eV": {"r²SCAN+rVV10": 0.14, "HSE06-D3(BJ)": 0.24, "rev-vdW-DF2": 0.04, "RPBE": 0.52, "ωB97M-V on a cluster": 0.26}, "agreement": "The slab's 3 methods with dispersion span 0.20 eV, or 143% of r²SCAN+rVV10's value.", "zero_point_term_to_add_eV": {"r²SCAN+rVV10": -0.01}}, {"quantity": "saddle's energy from the gas, for a part of the step", "definition": "The energy of the saddle less that of the reactants apart. It's negative where the saddle lies below the gas's level.", "eV": {"r²SCAN+rVV10": -0.11, "HSE06-D3(BJ)": 0.02, "rev-vdW-DF2": -0.27, "RPBE": 0.51, "ωB97M-V on a cluster": 0.07}, "agreement": "The slab's 3 methods with dispersion lie on both sides of zero, and span 0.29 eV, or 264% of r²SCAN+rVV10's value. RPBE, without dispersion, has the opposite sign to r²SCAN+rVV10. ωB97M-V on a cluster has the opposite sign to r²SCAN+rVV10.", "zero_point_term_to_add_eV": {"r²SCAN+rVV10": 0.0}}, {"quantity": "reverse barrier, for a part of the step", "definition": "The energy of the saddle less that of the path's end. Each method takes its own largest such value, among the sound states that it calculated, so in RPBE it's from intermediate 2 to the saddle.", "eV": {"r²SCAN+rVV10": 0.87, "HSE06-D3(BJ)": 0.97, "rev-vdW-DF2": 0.72, "RPBE": 0.5, "ωB97M-V on a cluster": null}, "agreement": "The slab's 3 methods with dispersion span 0.25 eV, or 29% of r²SCAN+rVV10's value.", "zero_point_term_to_add_eV": {"r²SCAN+rVV10": -0.03}}, {"quantity": "adsorption energy", "definition": "The energy of the path's start less that of the reactants apart. It's negative where the gas binds, before it reacts. Only places near the reacting sites were searched.", "eV": {"r²SCAN+rVV10": -0.25, "HSE06-D3(BJ)": -0.22, "rev-vdW-DF2": -0.3, "RPBE": -0.01, "ωB97M-V on a cluster": -0.19}, "agreement": "The slab's 3 methods with dispersion agree on the sign, and span 0.08 eV, or 32% of r²SCAN+rVV10's value.", "zero_point_term_to_add_eV": {"r²SCAN+rVV10": 0.01}}, {"quantity": "reaction energy", "definition": "The energy of the path's end less that of the reactants apart. It's negative where the step releases energy. The product is the minimum in which this path ends, and may not be the lowest.", "eV": {"r²SCAN+rVV10": -0.98, "HSE06-D3(BJ)": -0.95, "rev-vdW-DF2": -0.98, "RPBE": 0.05, "ωB97M-V on a cluster": null}, "agreement": "The slab's 3 methods with dispersion agree on the sign, and span 0.03 eV, or 3% of r²SCAN+rVV10's value. RPBE, without dispersion, has the opposite sign to r²SCAN+rVV10.", "zero_point_term_to_add_eV": {"r²SCAN+rVV10": 0.03}}], "notes": ["Where two minima follow each other on the path, the saddle between them wasn't located. They can differ in conformation or in bonding.", "A separate search over sites and conformers found no product of this equation alone that lies more than 0.05 eV below this path's.", "No rate is given, since the barrier or the vibrations that were calculated don't support one.", "HSE06-D3(BJ)'s values, and those on a cluster that build on them, are less sure, since the program warned of intermediate 2 (dispersion reference change).", "ωB97M-V on a cluster gave no energy for the path's end. A closed shell or a doublet on the cluster can't stand for the slab's spin."], "states": {"about": "All of these are r²SCAN+rVV10's, unless a key names another method. An atom's number is its place in the cell, and a bonded neighbour is any atom within about 1.3 times the sum of the covalent radii, which at a saddle can be a mere contact. Energies count from the surface before the step, with any arriving gas far away. An imaginary wavenumber is from DFT's curvature along a direction that the optimiser's model gave, so its size is a lower limit. Bader's charges are left out where their basins were doubtful, and on a slab with covalent bonds between like atoms, where their signs can mislead. Löwdin's are on another scale, and are too positive by the electrons that their orbitals miss, as their mean shows. Atoms' moments are Hirshfeld's. A slab's gap and edges are those of the whole thin slab at its k-points, surface states and underside included, so they aren't the material's own. Those points omit Γ, so they can overstate even the slab's gap, and serve only to compare states. The dipole is the whole cell's, and is positive where its positive end is on top.", "in_order": [{"state": "the surface before the step", "is": "a minimum", "lengths_Å": {"Si49–Si52": 2.42}, "bonded_neighbours_Å": {"Si49": "Cl73 2.06, Si48 2.36, Si41 2.36, Si52 2.42", "Si52": "Cl76 2.06, Si43 2.36, Si44 2.36, Si49 2.42"}, "loewdin_charges_e": {"Si49": 0.37, "Si52": 0.37, "mean of all atoms": 0.04}, "gap_eV": {"r²SCAN+rVV10": 1.5, "HSE06-D3(BJ)": 1.95}, "band_edges_from_the_vacuum_eV": {"r²SCAN+rVV10": {"highest_filled": -6.22, "lowest_empty": -4.71}, "HSE06-D3(BJ)": {"highest_filled": -6.55, "lowest_empty": -4.6}}, "dipole_e_Å": -0.66}, {"state": "the arriving gas", "is": "an atom of Br", "bonded_neighbours_Å": {"Br81": "none"}, "loewdin_charges_e": {"Br81": 0.01, "mean of all atoms": 0.01}, "moments_muB": {"molecule": 1.0, "Br81": 1.0}}, {"state": "the path's start", "is": "a minimum", "energy_eV": -0.25, "lengths_Å": {"Si49–Br81": 5.33, "Si49–Si52": 2.42}, "bonded_neighbours_Å": {"Si49": "Cl73 2.05, Si48 2.36, Si41 2.36, Si52 2.42", "Si52": "Cl76 2.05, Si43 2.35, Si44 2.35, Si49 2.42", "Br81": "none"}, "loewdin_charges_e": {"Si49": 0.38, "Si52": 0.37, "Br81": -0.12, "mean of all atoms": 0.04}, "moments_muB": {"cell": 1.0, "Br81": 0.83}, "gap_eV": {"r²SCAN+rVV10": 0.33, "HSE06-D3(BJ)": 0.95}, "dipole_e_Å": -0.88}, {"state": "intermediate 1", "is": "a minimum", "energy_eV": -0.15, "lengths_Å": {"Si49–Br81": 3.68, "Si49–Si52": 2.44}}, {"state": "the saddle", "is": "a saddle", "energy_eV": -0.11, "lengths_Å": {"Si49–Br81": 3.44, "Si49–Si52": 2.44}, "angles_deg": {"Si52–Si49–Br81": 70}, "imaginary_wavenumber_per_cm": 81, "bonded_neighbours_Å": {"Si49": "Cl73 2.07, Si48 2.37, Si41 2.38, Si52 2.44", "Si52": "Cl76 2.06, Si43 2.36, Si44 2.37, Si49 2.44", "Br81": "none"}, "loewdin_charges_e": {"Si49": 0.38, "Si52": 0.39, "Br81": -0.22, "mean of all atoms": 0.04}, "moments_muB": {"cell": 1.0, "Br81": 0.56}, "gap_eV": {"r²SCAN+rVV10": 0.01, "HSE06-D3(BJ)": 0.25}, "dipole_e_Å": -0.82}, {"state": "intermediate 2", "is": "a minimum", "energy_eV": -0.81, "lengths_Å": {"Si49–Br81": 2.26, "Si49–Si52": 2.44}, "bonded_neighbours_Å": {"Si49": "Cl73 2.09, Br81 2.26, Si41 2.39, Si52 2.44", "Si52": "Cl76 2.06, Si43 2.34, Si44 2.38, Si49 2.44", "Br81": "Si49 2.26"}, "loewdin_charges_e": {"Si49": 0.51, "Si52": 0.37, "Br81": -0.15, "mean of all atoms": 0.04}, "moments_muB": {"cell": 1.0, "Si48": 0.41}, "gap_eV": {"r²SCAN+rVV10": 0.72, "HSE06-D3(BJ)": 1.03}, "dipole_e_Å": -0.65, "other_bonds_since_the_reactants": "Si48–Si49 parted"}, {"state": "the path's end", "is": "a minimum", "energy_eV": -0.98, "lengths_Å": {"Si49–Br81": 2.38, "Si49–Si52": 3.73}, "bonded_neighbours_Å": {"Si49": "Cl73 2.03, Si41 2.31, Si48 2.31, Br81 2.38", "Si52": "Cl76 2.03, Si43 2.31, Si44 2.31, Br81 2.39", "Br81": "Si49 2.38, Si52 2.39"}, "loewdin_charges_e": {"Si49": 0.54, "Si52": 0.54, "Br81": 0.06, "mean of all atoms": 0.04}, "gap_eV": {"r²SCAN+rVV10": 0.0, "HSE06-D3(BJ)": 0.0}, "dipole_e_Å": -0.43, "other_bonds_since_the_reactants": "Si52–Br81 formed"}]}, "structures": {"about": "Positions in Å of the reacting groups and the atoms that hold them, with the vacuum along +z. The minima and saddles are r²SCAN+rVV10's. The slab is periodic in its plane, so two bonded atoms may be printed a cell apart.", "the path's start": "Si41 4.14 6.73 13.73; Si43 4.01 1.42 13.72; Si44 6.73 4.14 13.72; Si48 1.43 4.01 13.73; Si49 3.22 4.93 14.95; Si52 4.93 3.21 14.94; Cl73 2.74 5.43 16.88; Cl76 5.45 2.70 16.86; Br81 6.35 5.45 19.24", "the saddle": "Si41 4.15 6.71 13.79; Si43 4.00 1.43 13.70; Si44 6.72 4.16 13.79; Si48 1.43 4.00 13.71; Si49 3.21 4.89 14.99; Si52 4.94 3.16 14.99; Cl73 2.39 5.44 16.81; Cl76 5.54 2.16 16.68; Br81 5.43 5.44 17.56", "the path's end": "Si41 4.19 6.80 13.65; Si43 3.96 1.36 13.65; Si44 6.79 4.19 13.65; Si48 1.36 3.96 13.65; Si49 2.76 5.40 14.81; Si52 5.39 2.76 14.81; Cl73 1.79 6.36 16.31; Cl76 6.36 1.79 16.31; Br81 4.07 4.08 16.29"}, "notes_on_the_results": {"doubts": ["Si49–Si52 parted between intermediate 2 and the path's end, where no saddle was located, so the saddles given are those of other parts of the step.", "By intermediate 2, Si48–Si49 parted too. The equation doesn't show that, and the energies include it.", "A lower electronic state turned up at intermediate 2, and was relaxed there. The path itself was followed in a higher one.", "One of the adsorbed forms that were tried reacted as DFT relaxed it, by this step or another, so there may be a way with no barrier.", "In the path's end the total moment doesn't fit the number of electrons, since levels are partly filled over the k-points. That is no true spin state of one reacting site."]}, "run_times": ["search for the step's paths with the learned potential PET-MAD and D3(BJ) (81 atoms): 613 s on 16 vCPUs (Intel Xeon).", "starts for a second search with the learned potential PET-MAD and D3(BJ) (81 atoms): 251 s on 8 vCPUs (Intel Xeon).", "searches for saddles and their ends with a learned potential, and not DFT (81 atoms): 47 s on one shared H100.", "single points on a second search's paths with the learned potential PET-MAD and D3(BJ) (81 atoms): 29 s on 4 vCPUs (AMD EPYC).", "r²SCAN+rVV10 relaxation, with the learned potential PET-MAD choosing the steps, 12 runs (80 to 81 atoms): 25 to 716 s each on 16 vCPUs (AMD EPYC, AMD EPYC 9755, Intel Xeon, Intel Xeon 6975P-C, Intel Xeon Platinum 8488C).", "r²SCAN+rVV10 single point, with a search for lower electronic states, 17 runs (80 to 81 atoms): 42 to 364 s each on 16 vCPUs (AMD EPYC, AMD EPYC 9755, Intel Xeon, Intel Xeon 6975P-C, Intel Xeon Platinum 8488C).", "r²SCAN+rVV10 relaxation of a molecule in the DFT code, with the learned potential PET-MAD choosing the steps (1 atoms): 67 s on 8 vCPUs (AMD EPYC).", "r²SCAN+rVV10 single point of a molecule in the DFT code, with a search for lower electronic states (1 atoms): 63 s on 8 vCPUs (AMD EPYC).", "r²SCAN+rVV10 search for saddles and their ends in the DFT code, with the learned potential PET-MAD choosing the steps (81 atoms): 6,654 s on 16 vCPUs (AMD EPYC).", "search for the lowest product with the learned potential PET-MAD and D3(BJ) (81 atoms): 140 s on 16 vCPUs (AMD EPYC).", "first guesses at the step's saddles with the learned potential PET-MAD and D3(BJ) (81 atoms): 164 s on 16 vCPUs (AMD EPYC).", "relaxations with a learned potential, and not DFT (81 atoms): 26 s on one shared H100.", "checks of the proposed structures with the learned potential PET-MAD and D3(BJ) (81 atoms): 42 s on 8 vCPUs (AMD EPYC).", "rev-vdW-DF2 single point of a molecule in the DFT code, with a search for lower electronic states (1 atoms): 55 s on 8 vCPUs (AMD EPYC).", "RPBE single point of a molecule in the DFT code, with a search for lower electronic states (1 atoms): 26 s on 8 vCPUs (AMD EPYC).", "HSE06-D3(BJ) single point of a molecule in the DFT code, with a search for lower electronic states (1 atoms): 24 s on 8 vCPUs (AMD EPYC).", "rev-vdW-DF2 single point, with a search for lower electronic states (80 atoms): 40 s on 16 vCPUs (AMD EPYC).", "RPBE single point, with a search for lower electronic states (80 atoms): 25 s on 16 vCPUs (AMD EPYC).", "HSE06-D3(BJ) single point, with a search for lower electronic states (80 atoms): 20 s on one H100.", "rev-vdW-DF2 single points on 4 structures in the DFT code, with a search for lower electronic states (81 atoms): 322 s on 16 vCPUs (AMD EPYC).", "RPBE single points on 4 structures in the DFT code, with a search for lower electronic states (81 atoms): 356 s on 16 vCPUs (AMD EPYC 9755).", "HSE06-D3(BJ) single points on 4 structures in the DFT code, with a search for lower electronic states (81 atoms): 65 s on one H100.", "r²SCAN+rVV10 force constants by finite differences in the DFT code, 5 runs (80 to 81 atoms): 686 to 1,787 s each on 16 vCPUs (AMD EPYC 9755).", "r²SCAN+rVV10 force constants by finite differences in the DFT code (1 atoms): 67 s on 8 vCPUs (AMD EPYC).", "search for open lines to the bond with the learned potential PET-MAD and D3(BJ) (81 atoms): 712 s on 16 vCPUs (AMD EPYC).", "r²SCAN+rVV10 search for a direct attack in the DFT code, with the learned potential PET-MAD choosing the steps, 5 runs (81 atoms): 1,578 to 4,218 s each on 16 vCPUs (AMD EPYC, Intel Xeon 6975P-C).", "search for an intact product with the learned potential PET-MAD and D3(BJ) (81 atoms): 282 s on 16 vCPUs (AMD EPYC).", "single points of a molecule or a capped cluster in HSE06-D3(BJ), ωB97M-V, r²SCAN+rVV10, in a triple-zeta basis, in the DFT code, 5 runs (1 to 31 atoms): 3 to 763 s each on 8 vCPUs (AMD EPYC, AMD EPYC 9755)."]}